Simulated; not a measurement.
{"formula": "BaAl2Sn2", "space_group": "P4/nmm", "property": "optical response and colour of a metal", "method": {"name": "r²SCAN", "program": "dft", "known_error": "In our tests on 21 metals, its reflectance near 633 nm missed the measured one by 4 percentage points in the median, but by 19 to 28 in copper, TiN and AuAl₂, and in an earlier test by 38 in VN."}, "notes": ["The spectrum is that of independent particles, without local fields or spin–orbit coupling. The free electrons' damping isn't calculated, but taken as 0.1 eV. The transitions between bands are smeared by 0.1 eV, and their lifetimes, which would smooth peaks and dips, are left out.", "A reflectance is a flat surface's at normal incidence, and the colour is that of its mirror reflection in daylight. They and ε are means over polarisations. The film is free-standing and has that mean ε, and the sunlight is AM1.5G. The sphere is far smaller than the wavelength, and a value for a range is a mean over photon energy. The dip is the lowest clear local minimum from 390 to 750 nm, and its place is only rough.", "The lowest plasmon is taken as the first energy at which ε₁ rises through zero with an ε₂ under 2, or under 5 if that zero is sharp. The strongest peak of energy loss can lie far higher. Over 8 eV ε₁ often grazes zero, so the plasmon can be many eV wide, and another zero could have counted. Its energy hasn't been tested against measurement."], "caution": "The crystal's structure or ground state is in some doubt; see the notes after the results.", "values": {"unscreened_plasma_energy_of_free_electrons_eV": 5.35, "least_unscreened_plasma_energy_over_polarisations_eV": 1.6, "polarisation_of_plasmon_and_onset": "across c", "lowest_plasmon_eV": 11.86, "interband_onset_eV": null, "reflectance_percent": {"450 nm": 63, "550 nm": 58, "633 nm": 54, "650 nm": 54}, "permittivity_at_633_nm": {"ε1": 8.6, "ε2": 21}, "dip_in_reflectance": {"wavelength_nm": 690, "reflectance_percent": 53}, "interband_ε2": {"0.5 eV": 32, "0.75 eV": 21, "1 eV": 17, "1.25 eV": 15, "1.5 eV": 18, "2 eV": 23, "3 eV": 18, "5 eV": 4.6}, "colour_CIELAB": {"L*": 80, "a*": -1, "b*": -4, "C*": 4}, "sunlight_absorbed_by_an_opaque_piece_percent": 39, "daylight_through_a_10_nm_film_percent": 17, "width_of_hyperbolic_range_eV": 0.69, "absorption_of_a_small_sphere_in_water_um2_per_um3": {"400 to 700 nm": 11, "700 to 1350 nm": 4.9}, "mean_interband_ε2_from_800_to_2500_nm": 20}, "structure": {"origin_choice": 2, "cell": {"a": 5.107, "c": 10.586}, "sites": [["Ba", "2c", 0.25, 0.25, 0.2501], ["Al", "2a", 0.75, 0.25, 0], ["Al", "2c", 0.25, 0.25, 0.6173], ["Sn", "2b", 0.75, 0.25, 0.5], ["Sn", "2c", 0.25, 0.25, 0.8782]], "relaxed_in": "r²SCAN", "starting_structure": "a calculated one from the Alexandria database"}, "ground_state": {"method": "r²SCAN", "program": "dft", "energy_above_hull_meV_per_atom": 77, "magnetic_order": "none"}, "notes_on_the_results": {"notes": ["The free electrons' plasma energy is 5.35 eV (6.5 across c and 1.6 along c). The plasmon is given for light polarised across c, where the crystal conducts best. With the transitions between bands, the lowest plasmon lies at 11.86 eV, where that polarisation's ε₁ rises through zero and ε₂, with the free electrons' part, is 0.26.", "Up to 8 eV, the mean ε₂ of the transitions between bands has a local peak of 26 at 2.2 eV. For light polarised across c, the ε₂ of the transitions between bands is already over 1 at 0.3 eV, the lowest energy that is looked at, so no onset is given. A clear window, in which it stays under 1 just above the plasmon, is looked for only where the plasmon lies under 5 eV.", "At 633 nm, by axis, ε is −0.70 + 21i across c and 27 + 23i along c.", "The absorption of a small sphere of it in water has no strong, clear peak between 0.5 and 5 eV, but rises to 100 μm² per μm³ by 5 eV. The sphere's plasmon needs ε₁ near −3.5 and a small ε₂.", "From 0.49 eV to 1.18 eV the crystal is hyperbolic: ε₁ is negative for one polarisation and positive for another, and in both larger in size than ε₂. The loss matters least at 0.76 eV, where ε is −66 + 35i across c and 20 + 9.9i along c. Its lower end is set by the positive ε₁, and just beyond it ε is 11 + 11i along c. Its upper end is set by the negative ε₁, and just beyond it ε is −19 + 19i across c.", "The remaining notes are on the crystal's structure and ground state.", "Another structure of this formula, one built by analogy with a form of BaAl₂Ge₂, in space group Pnma, lies 43 meV per atom below the crystal."]}, "run_times": {"this_property": ["r²SCAN single point with independent-particle optics (10 atoms, 216 k-points, 132 bands, k·p interpolation between the k-points): 99 s on 4 vCPUs (AMD EPYC)."]}}